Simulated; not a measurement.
{"formula": "Fe6Ni5Ga", "space_group": "Immm", "property": "relaxed structure and formation energy", "method": {"name": "r²SCAN", "program": "dft", "known_error": "On magnetic metals in our tests, it missed measured formation enthalpies by 0.08 eV per atom and volumes by 2% on average. Its competing phases and elements may have used any of our builds. Put on one zero, their energies agreed within 0.13 meV per atom in nine of ten, but about one magnetic run in fifty ended in another state."}, "notes": ["A learned potential took the relaxation's first steps, and DFT finished it. No distortion of lower symmetry was looked for, except any that an order of spins or orbitals brings, so the crystal may be unstable against one.", "The hull is built from a list of measured and predicted phases of these elements, in the same method. Most of those were relaxed by a learned potential and then loosely by DFT, which in a few left the potential's cell as it was.", "In our tests the cohesive energies of 22 transition metals missed by 0.4 eV per atom on average, and a compound carries its elements' errors in proportion.", "The states at the Fermi level are averaged over about 0.1 eV.", "A label such as Fe1 counts that element's sites, in the structure's order.", "The formation energy is relative to ferromagnetic bcc Fe, ferromagnetic fcc Ni and α-Ga.", "Our list of phases has no other structure of this formula, so none was compared.", "r²SCAN puts the magnetic metals Cr, Fe and Co too low in energy beside many of their compounds, so one that has been made can seem unstable, most of all where that element is among its competing phases. In our tests, the formation energies of CoSb, Co₂P, Zr₂Co, HfCo₂, FeGe, FeSi and Cr₃Si lay about 0.1 to 0.2 eV per atom above measured ones, but those of Pt's alloys with Cr or Fe (CrPt₃, FePt, FePt₃ and Fe₃Pt) lay about as far below.", "r²SCAN can give a metal moments that are too large, or that the real one lacks, and can choose the wrong order."], "structure": {"cell": {"a": 3.569, "b": 7.293, "c": 10.541}, "sites": [["Fe", "4g", 0, 0.2373, 0], ["Fe", "8l", 0, 0.2565, 0.3313], ["Ni", "2b", 0, 0.5, 0.5], ["Ni", "4i", 0, 0, 0.1707], ["Ni", "4j", 0.5, 0, 0.336], ["Ga", "2c", 0.5, 0.5, 0]], "relaxed_in": "r²SCAN", "before_relaxation": {"source": "a calculated one from the Alexandria database", "space_group": "Immm", "cell": {"a": 3.569, "b": 7.296, "c": 10.653}, "sites": [["Fe", "4g", 0, 0.2407, 0], ["Fe", "8l", 0, 0.2542, 0.3315], ["Ni", "2b", 0, 0.5, 0.5], ["Ni", "4i", 0, 0, 0.1686], ["Ni", "4j", 0.5, 0, 0.3325], ["Ga", "2c", 0.5, 0.5, 0]]}}, "values": {"formation_energy_eV_per_atom": -0.118, "energy_above_hull_meV_per_atom": 26, "cohesive_energy_eV_per_atom": 4.63, "band_gap_eV": 0.0, "states_at_fermi_level_per_eV_per_atom": 0.56, "unenhanced_sommerfeld_coefficient_mJ_per_K2_per_mol_of_atoms": 1.31, "density_g_per_cm3": 8.45, "volume_Å3_per_atom": 11.43, "magnetic_order": "ferromagnetic", "kind_of_order_is_decided_in_this_method": true, "net_moment_μB_per_formula_unit": 20.06, "dimensions_of_bonding": 3, "is_polar": false, "nearest_neighbours_Å": {"Fe–Fe": 2.48, "Ni–Ga": 2.48, "Fe–Ni": 2.49, "Ni–Ni": 2.49}, "neighbours": {"Fe1": "6 Ni (2 at 2.49, 2 at 2.50 and 2 at 2.58 Å), 4 Fe at 2.52 Å and 2 Ga at 2.62 Å [cuboctahedron]", "Fe2": "4 Fe (2 at 2.48 and 2 at 2.52 Å), 7 Ni at 2.50 to 2.59 Å and 1 Ga at 2.58 Å [cuboctahedron]", "Ni1": "8 Fe (4 at 2.49 and 4 at 2.51 Å) and 4 Ni at 2.53 Å [cuboctahedron]", "Ni2": "4 Ni (2 at 2.49 and 2 at 2.53 Å) and 8 Fe (2 at 2.50 and 6 at 2.52 Å) [cuboctahedron]", "Ni3": "2 Ga at 2.48 Å, 2 Ni at 2.49 Å and 8 Fe (2 at 2.50, 2 at 2.58 and 4 at 2.59 Å) [cuboctahedron]", "Ga": "4 Ni at 2.48 Å and 8 Fe (4 at 2.58 and 4 at 2.62 Å) [cuboctahedron]"}, "shortest_distances_of_other_pairs_Å": {"Ga–Ga": 3.57}, "lowest_mixture_of_other_formulas": [{"formula": "FeNi", "space_group": "P4/mmm", "share_of_atoms": 0.534, "formation_energy_eV_per_atom": -0.105, "structure_is_from": "the Materials Project"}, {"formula": "Fe8Ni", "space_group": "I4/mmm", "share_of_atoms": 0.262, "formation_energy_eV_per_atom": -0.044, "structure_is_from": "Alexandria"}, {"formula": "Ni13Ga9", "space_group": "C2/m", "share_of_atoms": 0.204, "formation_energy_eV_per_atom": -0.376, "structure_is_from": "the Materials Project"}], "energy_above_that_mixture_meV_per_atom": 26}, "notes_on_the_results": {"notes": ["The relaxed crystal is itself among the listed phases, one from Alexandria."]}, "run_times": {"relaxation_and_ground_state": ["The learned potential PET-OMat, first guess at the structure, which DFT may not use (12 atoms): 10 s on 4 vCPUs (Intel Xeon).", "r²SCAN single point, 2 runs (12 atoms): 19 s (324 k-points, light settings) and 20 s (80 k-points, spin-polarised) on 4 vCPUs (Intel Xeon).", "r²SCAN single point, 21 runs (spin-polarised): from 12 s (12 atoms, 400 k-points, light settings) to 1.7 min (24 atoms, 200 k-points, light settings) on 16 vCPUs, summing to 15 min.", "r²SCAN relaxation, 4 runs (spin-polarised): from 32 s (24 atoms, 144 k-points, 5 steps) to 2.1 min (24 atoms, 144 k-points, 7 steps) on 16 vCPUs, summing to 4.4 min.", "r²SCAN single point (24 atoms, 162 k-points, spin-polarised, light settings): 6.5 min on 16 vCPUs (Intel Xeon).", "r²SCAN single point with band energies (12 atoms, 675 k-points, bands at 263 k-points, spin-polarised): 74 s on 16 vCPUs (Intel Xeon).", "Together these used 7.4 vCPU-hours."]}}